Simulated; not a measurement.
{"formula": "Pt2Te", "space_group": "P6_3/mmc", "property": "optical response and colour of a metal", "method": {"name": "r²SCAN", "program": "dft", "known_error": "In our tests on 21 metals, its reflectance near 633 nm missed the measured one by 4 percentage points in the median, but by 19 to 28 in copper, TiN and AuAl₂, and in an earlier test by 38 in VN."}, "notes": ["The spectrum is that of independent particles, without local fields or spin–orbit coupling. The free electrons' damping isn't calculated, but taken as 0.1 eV. The transitions between bands are smeared by 0.1 eV, and their lifetimes, which would smooth peaks and dips, are left out.", "A reflectance is a flat surface's at normal incidence, and the colour is that of its mirror reflection in daylight. They and ε are means over polarisations. The film is free-standing and has that mean ε, and the sunlight is AM1.5G. The sphere is far smaller than the wavelength, and a value for a range is a mean over photon energy. The dip is the lowest clear local minimum from 390 to 750 nm, and its place is only rough.", "The lowest plasmon is taken as the first energy at which ε₁ rises through zero with an ε₂ under 2, or under 5 if that zero is sharp. The strongest peak of energy loss can lie far higher. Over 8 eV ε₁ often grazes zero, so the plasmon can be many eV wide, and another zero could have counted. Its energy hasn't been tested against measurement."], "values": {"unscreened_plasma_energy_of_free_electrons_eV": 6.24, "least_unscreened_plasma_energy_over_polarisations_eV": 5.66, "polarisation_of_plasmon_and_onset": "along c", "lowest_plasmon_eV": 12.49, "interband_onset_eV": null, "reflectance_percent": {"450 nm": 55, "550 nm": 62, "633 nm": 67, "650 nm": 67}, "permittivity_at_633_nm": {"ε1": -12, "ε2": 25}, "dip_in_reflectance": {"wavelength_nm": 720, "reflectance_percent": 63}, "interband_ε2": {"0.5 eV": 42, "0.75 eV": 39, "1 eV": 41, "1.25 eV": 39, "1.5 eV": 26, "2 eV": 23, "3 eV": 14, "5 eV": 8.0}, "plasmonic_quality_−ε1/ε2_at_633_nm": 0.47, "colour_CIELAB": {"L*": 83, "a*": 2, "b*": 7, "C*": 7}, "sunlight_absorbed_by_an_opaque_piece_percent": 33, "daylight_through_a_10_nm_film_percent": 22, "width_of_hyperbolic_range_eV": 0.0, "absorption_of_a_small_sphere_in_water_um2_per_um3": {"400 to 700 nm": 15, "700 to 1350 nm": 4.1}, "mean_interband_ε2_from_800_to_2500_nm": 37}, "structure": {"cell": {"a": 3.91, "c": 8.866}, "sites": [["Pt", "4f", "1/3", "2/3", 0.0841], ["Te", "2b", 0, 0, 0.25]], "relaxed_in": "r²SCAN", "starting_structure": "a calculated one from the Alexandria database"}, "ground_state": {"method": "r²SCAN", "program": "dft", "energy_above_hull_meV_per_atom": 65, "magnetic_order": "none"}, "notes_on_the_results": {"notes": ["The free electrons' plasma energy is 6.24 eV (5.7 across c and 7.2 along c). The plasmon is given for light polarised along c, where the crystal conducts best. With the transitions between bands, the lowest plasmon lies at 12.49 eV, where that polarisation's ε₁ rises through zero and ε₂, with the free electrons' part, is 1.7.", "For light polarised along c, the ε₂ of the transitions between bands is already over 1 at 0.3 eV, the lowest energy that is looked at, so no onset is given. A clear window, in which it stays under 1 just above the plasmon, is looked for only where the plasmon lies under 5 eV.", "At 633 nm, depending on the polarisation, it reflects 66% across c and 69% along c, a contrast of 3 points.", "The absorption of a small sphere of it in water has no strong, clear peak between 0.5 and 5 eV, but rises to 64 μm² per μm³ by 5 eV. The sphere's plasmon needs ε₁ near −3.5 and a small ε₂."]}, "run_times": {"this_property": ["r²SCAN single point with independent-particle optics (6 atoms, 605 k-points, 55 empty bands): 14 min on 4 vCPUs (Intel Xeon Platinum 8488C)."]}}